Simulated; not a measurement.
{"formula": "Ti5Co4Au", "space_group": "P4/mmm", "property": "electric field gradients and quadrupole couplings", "method": {"name": "r²SCAN", "program": "dft", "known_error": "These runs use the DFT code's usual PAW data, as the ground state did."}, "notes": ["The gradients are for atoms at rest. Vzz is the tensor's principal value of largest size. A coupling is the size of eQVzz/h, for the isotope's tabulated quadrupole moment Q (Stone, IAEA, INDC(NDS)-0833, 2021). A site's number counts its element's sites in the structure's order.", "Spin–orbit coupling is left out, which can move the gradients at and beside Au. In our tests it moved some heavy elements' by next to nothing, and Bi's in Bi₂Se₃ by over half.", "The gradients are those of the magnetic state, whose order, uneven filling of the orbitals or slight distortion can give a site a gradient or an asymmetry that the structure's symmetry forbids. Where it makes a site's atoms differ, the largest is given. An NQR line leaves out the hyperfine field of that order, which would split it.", "The remaining notes are on the crystal's structure and ground state.", "r²SCAN puts the magnetic metals Cr, Fe and Co too low in energy beside many of their compounds, so one that has been made can seem unstable, most of all where that element is among its competing phases.", "r²SCAN can give a metal moments that are too large, or that the real one lacks, and can choose the wrong order."], "caution": "Some of these results are doubtful; see the notes after them.", "values": {"sites": {"Ti1": {"Vzz_1e21_V_per_m2": 0.04, "asymmetry": 0.0, "isotope": "49Ti", "quadrupole_coupling_size_MHz": 0.242, "highest_NQR_line_MHz": 0.052}, "Ti2": {"Vzz_1e21_V_per_m2": -0.02}, "Ti3": {"Vzz_1e21_V_per_m2": 1.86, "asymmetry": 0.0, "isotope": "49Ti", "quadrupole_coupling_size_MHz": 11.1, "highest_NQR_line_MHz": 2.38}, "Co1": {"Vzz_1e21_V_per_m2": -0.11, "asymmetry": 0.0, "isotope": "59Co", "quadrupole_coupling_size_MHz": 1.13, "highest_NQR_line_MHz": 0.241}, "Co2": {"Vzz_1e21_V_per_m2": 1.03, "asymmetry": 0.0, "isotope": "59Co", "quadrupole_coupling_size_MHz": 10.4, "highest_NQR_line_MHz": 2.24}, "Au": {"Vzz_1e21_V_per_m2": -13.2, "asymmetry": 0.0, "Vzz_axis": "along c", "isotope": "197Au", "quadrupole_coupling_size_MHz": 174, "highest_NQR_line_MHz": 87.1}}}, "structure": {"cell": {"a": 2.972, "c": 15.915}, "sites": [["Ti", "1a", 0, 0, 0], ["Ti", "2g", 0, 0, 0.1887], ["Ti", "2g", 0, 0, 0.3782], ["Co", "2h", 0.5, 0.5, 0.0938], ["Co", "2h", 0.5, 0.5, 0.2804], ["Au", "1d", 0.5, 0.5, 0.5]], "relaxed_in": "r²SCAN", "starting_structure": "a guess, made by putting other elements into a known structure and scaling its cell"}, "ground_state": {"method": "r²SCAN", "program": "dft", "energy_above_hull_meV_per_atom": 34, "magnetic_order": "ferromagnetic", "kind_of_order_is_decided_in_this_method": false}, "notes_on_the_results": {"notes": ["By Löwdin's projections in the DFT code, Au's d orbitals hold 9.60 electrons, and dxy + dx²−y² − (dxz + dyz)/2 − dz² is +0.01, with z along the axis of Vzz. These counts move charge from anions to cations, so they compare only between sites with like neighbours, and to about 0.03 electron. A positive imbalance makes Vzz more positive, but uneven p orbitals, which aren't counted, often outweigh it.", "The gradient at Au is less sure than the known error says. Those of linear gold(I) were 11 to 38% too small, and those of square-planar gold(III) up to 1.9 mm/s off, most of all where the measured one is near zero.", "At Ti1, Ti2, Ti3, Co1 and Co2, a coarser mesh of k-points may change the gradient by up to a quarter, or by 0.04 × 10²¹ V/m² where it is small.", "At Ti2 the asymmetry comes out as 0.00, and 49Ti's coupling and highest NQR line as 0.094 and 0.02 MHz. Only Vzz is given as a value, and it shows only that the gradient is near zero, since in a metal so small a one may be mostly the k-mesh's noise.", "The remaining notes are on the crystal's structure and ground state.", "The magnetic order is undecided, since the lowest states are too close to rank with confidence."]}, "run_times": {"this_property": ["r²SCAN single point with electric field gradients (10 atoms, 2,904 k-points, spin-polarised): 68 s on 16 vCPUs (Intel Xeon).", "r²SCAN single point with electric field gradients on a coarser k-mesh as a check (10 atoms, 1,350 k-points, spin-polarised): 5.7 min on 4 vCPUs (Intel Xeon).", "r²SCAN single point (10 atoms, 676 k-points, spin-polarised): 33 s on 16 vCPUs (AMD EPYC).", "Together these used 50 vCPU-minutes."]}}